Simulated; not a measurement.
{"formula": "FeSe2", "space_group": "Pnnm", "property": "relaxed structure and ground state", "method": {"name": "r²SCAN+D4", "program": "dft", "in_general": "The crystal is relaxed with density functional theory in a plane-wave PAW code, using r²SCAN+D4, with spin. That is r²SCAN, a meta-GGA functional, with the D4 correction for dispersion forces. DFT starts from a learned potential's guess (PET-MAD or PET-OMat) where that lies near the starting structure, and from the starting structure too where the guess goes far. A few collinear magnetic orders are tried wherever a moment survives, and the relaxation keeps the starting symmetry unless such an order lowers it. All this is at 0 K, for perfectly ordered crystals, without zero-point energy, spin–orbit coupling or a Hubbard U. D4 adds an attraction between pairs of atoms, whose strength goes by their elements, their numbers of neighbours and their estimated charges, and a term for triples. For many elements the pairs' strength can change abruptly with the number of neighbours, which put steps of up to 40 meV per atom in the energies of their measured crystals as we scaled the cells. Such steps turned up with Be, Na, Mg, K, Ca, Cr, Mn, Fe, Co, Ni, Rb, Sr, Tc, Ru, Pd, In, Sn, Cs, Ba, Eu, Re, Os, Tl and Pb, though seldom with some of them. Smaller ones, of up to about 7 meV per atom, also turned up with some of the other elements, most often Mo and W."}, "notes": ["The dispersion term of r²SCAN+D4 can change abruptly with an atom's number of neighbours. As we scaled measured crystals' cells, this put steps of up to 39 meV per atom in the energies of some with Fe. We didn't check this crystal or its elements' references for such a step. One could make its cell and energy wrong."], "values": {"volume_Å3_per_atom": 16.27, "density_g_per_cm3": 7.27, "formation_energy_eV_per_atom": -0.34, "band_gap_eV": 0.8, "least_direct_gap_eV": 1.33, "magnetic_order": "none"}, "structure": {"cell": {"a": 4.766, "b": 5.739, "c": 3.569}, "sites": [["Fe", "2a", 0, 0, 0], ["Se", "4g", 0.2133, 0.3696, 0]], "relaxed_in": "r²SCAN+D4", "starting_structure": "a measured one from the Crystallography Open Database", "before_relaxation": {"space_group": "Pnnm", "cell": {"a": 4.788, "b": 5.778, "c": 3.582}, "sites": [["Fe", "2a", 0, 0, 0], ["Se", "4g", 0.2148, 0.3692, 0]]}}, "measured": ["Measured at 198 K: a = 4.788 Å, b = 5.778 Å and c = 3.582 Å (Lavina et al., Crystals, 2018; COD 9017436). The relaxed volume is 1.5% smaller. In the measured cell, the relaxed fractional coordinates put every atom within 0.01 Å of its measured place."], "notes_on_the_results": {"notes": ["Relaxed FeSe₂: space group Pnnm, 6 atoms in the primitive cell, 16.27 Å³ per atom, 7.27 g/cm³", "Neighbours: Fe has 6 Se (2 at 2.35 and 4 at 2.37 Å) [FeSe₆ octahedron, angles 82 to 98°]. Se has 3 Fe (1 at 2.35 and 2 at 2.37 Å) and 1 Se at 2.52 Å. The shortest Fe–Fe distance is 3.57 Å.", "Formation energy: −0.340 eV per atom, from ferromagnetic bcc Fe (space group Im-3m) and trigonal Se (space group P3_121).", "Magnetism: no moments.", "This is the lowest state found from seven collinear starts. With each relaxed and with the full k-points, the best magnetic state is antiferromagnetic, with moments of up to 3.2 μB, and lies 55 meV per Fe higher.", "Band gap (r²SCAN+D4): 0.80 eV, indirect, from a point near k = (0.37, 0, 0) to the zone-boundary point k = (0, 0.5, 0.5). The least direct gap is 1.33 eV, at a point near k = (0, 0.36, 0). Here k is in the reciprocal axes of the conventional cell."]}, "run_times": {"this_calculation": ["r²SCAN+D4 single point, 11 runs: from 3 s (6 atoms, 120 k-points, light settings) to 2.3 min (6 atoms, 90 k-points, spin-polarised) on 4 vCPUs, summing to 8.4 min.", "r²SCAN+D4 single point, 3 runs (spin-polarised): from 9 s (12 atoms, 150 k-points, light settings) to 38 s (12 atoms, 189 k-points, light settings) on 16 vCPUs, summing to 75 s.", "r²SCAN+D4 relaxation (6 atoms, 200 k-points, 5 steps): 46 s on 4 vCPUs (Intel Xeon).", "r²SCAN+D4 relaxation (6 atoms, 350 k-points, spin-polarised, 7 steps): 60 s on 16 vCPUs (AMD EPYC).", "r²SCAN+D4 single point with band energies, 2 runs (6 atoms, 240 k-points): 8 s (bands at 76 k-points) and 13 s (bands at 222 k-points) on 4 vCPUs (AMD EPYC).", "Together these used 74 vCPU-minutes."]}}